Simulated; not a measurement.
{"formula": "Nb3Sb2Te5", "space_group": "I-43m", "property": "point defect", "of": {"defect": "Nb vacancy"}, "method": {"name": "r²SCAN supercell at one k-point, searched from several starting structures in PBEsol, corrected for its size, and set against HSE06's band edges", "program": "VASP 6.6.1, with our DFT code for the band edges and the permittivity, and pydefect 0.10.1 for the correction", "known_error": "This sort of defect wasn't checked systematically, but donors' levels deeper than 0.1 eV were 0.4 eV from measured ones on average, and anion vacancies' 0.6 eV; formation energies were 0.5 eV off for Schottky and Frenkel pairs, nearly all in halides, and a like calculation of neutral oxygen vacancies was 0.8 eV off."}, "notes": ["Two or more of the vacancy's holes can bond the anions around it in many ways, and the search began from few of those. In our tests on cations' vacancies a wider one lowered some states by over 1 eV, and changed the stable charges of 25 of 38, mostly by adding a positive one low in the gap. So at the charges that hold that many holes the energy may be too high, and a stable charge or a level may be missing or wrong."], "caution": "Some of these results are doubtful; see the notes after them.", "values": {"host_band_gap_eV": 1.25, "stable_charges": [1, 0, -1, -2], "further_charges_may_be_stable": true, "transition_levels": [{"charges": "+1/0", "above_valence_band_eV": null, "below_conduction_band_eV": null}, {"charges": "0/-1", "above_valence_band_eV": null, "below_conduction_band_eV": null}, {"charges": "-1/-2", "above_valence_band_eV": 0.86, "below_conduction_band_eV": 0.39}], "formation_energy_with_fermi_level_at_valence_band_top_eV": {"+1": null, "0": 2.87, "-1": 3.37, "-2": 4.23}, "formation_energy_with_fermi_level_in_mid_gap_eV": 2.75, "growth_for_these_energies": {"favours_the_defect": "most", "chemical_potentials_from_elements_at_0_K_eV": {"Nb": -0.96}, "in_equilibrium_with": ["the phases into which the crystal would decompose, in its place", "elemental Sb", "solid Nb₃SbTe₆ (structure by analogy)"]}, "unpaired_electrons": {"+1": 0, "0": 1, "-1": 0, "-2": 1}}, "structure": {"cell": {"a": 9.892}, "sites": [["Nb", "12e", 0.3429, 0, 0], ["Sb", "8c", 0.1659, 0.1659, 0.1659], ["Te", "8c", 0.3368, 0.3368, 0.3368], ["Te", "12d", 0.25, 0.5, 0]], "relaxed_in": "r²SCAN", "starting_structure": "a calculated one from the Materials Project"}, "ground_state": {"method": "r²SCAN", "program": "our DFT code", "energy_above_hull_meV_per_atom": 6, "magnetic_order": "none"}, "notes_on_the_results": {"notes": ["Charges from +3 to −3 were calculated, in a supercell of 60 atoms whose images lie 9.9 Å apart. There, at one mean-value k-point, away from Γ, VASP relaxed 19 defect structures with PBEsol, and then, with r²SCAN, the best at each charge that the defect held. A relaxation stops, often at its first step in the second functional, once it is predicted to gain under 4 meV more in the first or 8 meV in the second, and that gain is counted. One that runs out of steps may have up to 50 meV left. The size correction (after Kumagai and Oba) uses a static permittivity of 24.", "Aligned by the mean electrostatic potential, HSE06's valence-band top lies 0.21 eV below r²SCAN's, and its conduction-band bottom 0.01 eV below r²SCAN's, whose gap is 1.05 eV with the supercell's settings. These values leave out spin–orbit coupling, which narrows the ground state's gap by 0.08 eV. Unless it is said below, a deep level stays put while those edges move, so its depth changes by that edge's shift.", "At a charge of +1 and 0 the hole has a wide orbital made of the band's own states, so that hole's energy is counted from the valence-band top, and moves with it from r²SCAN to HSE06. It isn't clear whether one of its orbitals shifts with a band edge from r²SCAN to HSE06, which leaves its acceptor level (between 0.40 and 0.70 eV above the valence-band top) unsettled.", "At a charge of +1, its 6 nearest Te (at first 2.89 to 2.92 Å away) move about 0.05 Å inwards, its 2 nearest Sb (at first 2.91 Å away) move about 0.2 Å outwards, and its nearest Nb (at first 3.11 Å away) moves about 0.1 Å inwards. At a charge of 0, with one unpaired electron and 34% of the atoms' spin on one Nb and two Sb, its 6 nearest Te (at first 2.89 to 2.92 Å away) move by under 0.05 Å on average, its 2 nearest Sb (at first 2.91 Å away) move about 0.15 Å outwards, and its nearest Nb (at first 3.11 Å away) moves about 0.1 Å inwards. At a charge of −1, its 6 nearest Te (at first 2.89 to 2.92 Å away) move by under 0.05 Å on average, its 2 nearest Sb (at first 2.91 Å away) move about 0.1 Å outwards, and its nearest Nb (at first 3.11 Å away) moves about 0.1 Å inwards. At a charge of −2, with one unpaired electron and 39% of the atoms' spin on one Nb and one Sb, its 6 nearest Te (at first 2.89 to 2.92 Å away) move about 0.05 Å inwards, its 2 nearest Sb (at first 2.91 Å away) move about 0.05 Å outwards, and its nearest Nb (at first 3.11 Å away) moves about 0.05 Å inwards.", "These energies put the crystal 6 meV per atom above its competing phases of other formulas, which is within the functional's error, so it is taken as level with them, which narrows the chemical potentials' range or fixes them.", "The following capture's numbers are only for information, and aren't settled, since a carrier has a wide orbital, which so small a cell confines. At a charge of 0 the defect can capture an electron from the conduction-band bottom, which frees 0.75 eV. The atoms then move, by 1.5 amu^½ Å in mass-weighted distance, and give 0.06 eV to phonons, so the emission peaks at 0.70 eV. They relax too little within the cell for the phonons' energy to be told from noise, but by a classical estimate the band is 0.13 eV wide at half its height at 300 K. As it came, that energy is 15 meV, for a Huang–Rhys factor of 3.8, which is only for information. The two states' parabolas cross 2.1 eV up, which is the classical barrier to capture without light. Any error in HSE06's gap passes into these energies.", "These further numbers aren't settled. States at a charge of +2 and −3 aren't counted, since a carrier is too loosely held for this method to be trusted on its energy. If they are counted, then by r²SCAN's own states, at +3, +2, +1, 0, −1, −2 and −3, (+2/+1) lies 0.12 eV above the valence-band top, and (−2/−3) lies 0.10 eV below the conduction-band bottom. A carrier in a wide orbital is counted from its band edge there, and moves with it from r²SCAN to HSE06. The energy of so spread an electron depends on the cell. At its one k-point, the perfect crystal's lowest empty level lies 0.13 eV above the conduction-band bottom. The energy of so spread a hole depends on the cell. At its one k-point, the perfect crystal's highest filled level lies 0.10 eV below the valence-band top.", "These numbers aren't settled, and are only for information. With the Fermi level at the valence-band top, the formation energy came out at 2.91 eV at a charge of +3 and 2.57 eV at +1. Counted from the valence-band top, the runs put the level (+1/0) at 0.31 eV and the level (0/−1) at 0.50 eV.", "The remaining notes are on the crystal's structure and ground state.", "Without spin–orbit coupling, a narrow gap in r²SCAN of a compound of Sb, Te, Hg or Tl can be too wide as well as too narrow."]}, "run_times": {"this_property": ["Our DFT code, HSE06 single point with band energies (20 atoms, 32 k-points, bands at 4 k-points): 3.6 min on 16 vCPUs (AMD EPYC).", "Our DFT code, r²SCAN single point with band energies (20 atoms, 4×4×4 k-mesh, bands at 4 k-points): 28 s on 4 vCPUs (AMD EPYC).", "Our DFT code, r²SCAN DFPT Γ-point phonons, permittivity and Born charges with their ground state (20 atoms, 4×4×4 k-mesh, further k-points of its own for the field's response): 3.5 min on 16 vCPUs (AMD EPYC).", "pydefect, finite-size charge corrections, 24 runs: 2 to 4 s each on 4 vCPUs, summing to 59 s.", "Its runs, timed or not, include those on the perfect crystal, and any on an element, but not those behind its hull of competing phases."]}}